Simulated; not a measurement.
{"fragment": "F", "formula": "F", "covered_by": "Si*, 16 in the cell, or 10.1 a nm²", "face": "PtSi(011)", "about": "Part of a network of reactions for the thermal atomic layer deposition of PtSi on itself. The slab was cut from the crystal at rev-vdW-DF2's lattice (a = 5.657, b = 3.626, c = 5.967 Å), and is 8.2 Å thick, with its lowest 50% of atoms held and Si outermost. In rev-vdW-DF2 it had the lowest surface energy of 37 endings of 9 low-index faces that aren't polar, each in its smallest cell, at chemical potentials midway between those of the film's equilibria with its two neighbouring solids. In rev-vdW-DF2's tests of this slab with Cl, CO and an adatom, a finer k-mesh than the energies' moved an energy of adsorption by up to 0.02 eV (1.4%), and more held layers by 0.11 eV (9.7%), where the percentages are of those energies' mean size.", "method": "Plane-wave PAW DFT in our DFT code. rev-vdW-DF2 made the structures and vibrations, from starts that learned potentials proposed, and r²SCAN+rVV10, optB88-vdW and RPBE are single points on those structures. optB88-vdW is close kin to rev-vdW-DF2, so their agreement shows little. RPBE has no dispersion, so it binds large fragments too weakly, to the slab and to each other. A star marks what is adsorbed. Energies are electronic, with no zero-point energy unless they say so. PET-MAD ran with D3 dispersion. The slab is Pt48Si48, with its lowest 48 atoms held, in a cell of 1.58 nm² by 25 Å, with a dipole correction. Its k-mesh is 2×2 shifted for structures and 2×2 shifted for energies, which are extrapolated from a Gaussian smearing of 0.2 eV. Each energy had a search for lower electronic states. rev-vdW-DF2's also tested for a magnet, and the other methods have spin only where it found one. In a bond or a structure the slab's atoms are marked (s) and the layer's (l), and z is from the slab's highest atom under the layer alone. Atoms count as bonded within 1.22 times the sum of their covalent radii plus 0.1 Å, and hollows of different stacking aren't told apart. Wavenumbers are with the slab held still, so by the reduced mass the stretch of a bond to one of its atoms is too low, by up to about half where that atom is much the lighter. The layer is held still too, so the stretch of a heavy atom's bond to one of its light atoms can be several times too low. The layer serves as the surface. Its atoms stay near their places in the lowest arrangement found in which all touch the slab, and none of the slab's moves by over about 1.8 Å. Each energy is taken against that layer alone. Whatever the equation names is added to the whole layer. Whether such a layer would form, or last at a process's temperature, isn't tested here.", "the_layer_alone_in_rev-vdW-DF2": {"copies_by_their_bonds": {"Si to 2 Pt and 1 Si": 7, "Si to 1 Pt and 1 Si": 6, "Si to 1 Pt": 1, "Si to 1 Pt and 2 Si": 1, "Si to 2 Pt": 1}, "contacts_of_bonding_length_between_copies": {"Si–Si": 17}}, "known_errors": ["Against 9 binding energies of H, O and small molecules on Ru, Rh and Ir, derived from measurements, the mean absolute error was 0.33 eV (29% of the mean size) in rev-vdW-DF2, 0.49 (43%) in r²SCAN+rVV10, 0.33 (29%) in optB88-vdW and 0.29 (25%) in RPBE. In rev-vdW-DF2, all of them were too strong. RPBE's error is mostly that of NH₃ and two alkanes, which it binds too weakly or not at all. In rev-vdW-DF2, 7 differences between them of over 0.2 eV (0.61 on average) were 25% off, and 100% had the right sign. So rev-vdW-DF2 missed our pass mark (0.2 eV and 25%, with differences under 50% off and 85% right in sign). Trends between faces are barely tested. No measured case had a halogen, a precursor or a large ligand, or was on Mo or a compound.", "That check is of clean faces. Among spectators only two values were checked, water's binding among O on Ru and CO's barrier to burning among O on Rh (with 0.44 of a layer, against the measured 0.5), and the mean absolute error was 0.18 eV (20% of the mean size) in rev-vdW-DF2, 0.33 (37%) in r²SCAN+rVV10, 0.18 (21%) in optB88-vdW and 0.27 (30%) in RPBE. These are too few for a pass.", "A lower arrangement may exist. A fragment that is no step's reactant has seldom had such a start.", "Of 161 random states and tops on covered faces, a search twice as long from another seed found one lower by over 0.1 eV for 29 (18%), by 1.12 eV at most, and only a higher one for 25. It found one for 1 of the 2 that had none.", "In 14 random cases with no spin in the narrower cells, VASP's r²SCAN+rVV10 gave the saddles' heights over their two ends within 0.008 eV of this program's on average (1.0% of their mean size), and 0.04 eV at worst."], "search": "The learned potential PET-MAD relaxed 32 starts. Another learned potential relaxed the lowest again, with more starts. DFT relaxed 4 of the proposed structures.", "reaction": "F(g) → F*", "its_energy_eV": {"covered": {"rev-vdW-DF2": -5.56, "r²SCAN+rVV10": -5.43, "optB88-vdW": -5.54, "RPBE": -5.18, "range": "0.38 eV, 7% of their mean size (0.13 eV without RPBE)", "signs": "agree"}, "clean": {"rev-vdW-DF2": -5.69, "r²SCAN+rVV10": -5.71, "optB88-vdW": -5.66, "RPBE": -5.3}}, "rise_from_the_clean_face_eV": {"rev-vdW-DF2": 0.13, "r²SCAN+rVV10": 0.28, "optB88-vdW": 0.11, "RPBE": 0.12, "range": "0.17 eV, 106% of their mean size (0.17 eV without RPBE)", "signs": "agree"}, "in_rev-vdW-DF2": {"bonded": "F to 1 Si", "bonded_on_the_clean_face": "F to 1 Si", "bonds_to_the_slab_Å": {"F1–Si(l)": [1.63]}, "bader_charge_e": -0.86, "work_function_eV": {"the_layer_alone": 4.59, "with_it": 4.81}, "structure_Å": "F1 0.00 0.00 3.24; Si(l) -0.21 0.31 1.65"}, "run_times": ["a search for a fragment's layers with the learned potential PET-MAD (124 atoms): 2,722 s on 16 vCPUs (AMD EPYC).", "anneals by molecular dynamics, and relaxations with a learned potential, and not DFT (112 atoms): 115 s on one shared H100.", "relaxations with a learned potential, and not DFT, 2 runs (112 to 113 atoms): 2 to 6 s each on one shared H100.", "rev-vdW-DF2 relaxation of a slab in our DFT code, 9 runs (112 to 113 atoms): 93 to 282 s each on 16 vCPUs (AMD EPYC, Intel Xeon).", "rev-vdW-DF2 single point on a slab in our DFT code, with a search for lower electronic states, 3 runs (112 to 113 atoms): 136 to 399 s each on 16 vCPUs (AMD EPYC, Intel Xeon).", "a search for a fragment's poses with the learned potential PET-MAD (113 atoms): 122 s on 16 vCPUs (AMD EPYC).", "r²SCAN+rVV10 single point on a slab in our DFT code, with a search for lower electronic states, 2 runs (112 to 113 atoms): 211 to 231 s each on 16 vCPUs (AMD EPYC, Intel Xeon).", "optB88-vdW single point on a slab in our DFT code, with a search for lower electronic states, 2 runs (112 to 113 atoms): 63 to 69 s each on 16 vCPUs (AMD EPYC, Intel Xeon).", "RPBE single point on a slab in our DFT code, with a search for lower electronic states, 2 runs (112 to 113 atoms): 43 to 60 s each on 16 vCPUs (AMD EPYC, Intel Xeon).", "rev-vdW-DF2 force constants of an adsorbate by finite differences in our DFT code (113 atoms): 127 s on 16 vCPUs (AMD EPYC)."]}